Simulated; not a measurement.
{"conductor": "Ir (fcc)", "boundary": "Σ3 (111)[1-10] symmetric tilt boundary (the coherent twin)", "disorientation_deg": 60.0, "guest": "Ti", "series": ["The resistance that guests add to the Σ3 (111)[1-10] symmetric tilt boundary of Ir (fcc)", "The resistance that Ti adds to conductors' grain boundaries"], "method": "Landauer transmission at zero bias between two semi-infinite perfect crystals, from plane-wave PAW DFT in our DFT code, in r²SCAN, PBEsol, LAK (the meta-GGA of Lebeda, Aschebrock and Kümmel) and PBEsol+SOC (with spin–orbit coupling), all on one structure. The junction's potential comes from a slab of 69 atoms, with about 15 Å or more of each crystal, k-points that span 38 Å or more, a Gaussian smearing of 0.1 eV and no search for lower electronic states. Each crystal's potential comes from a bulk run of its own. The plane waves fade out smoothly around 570 eV in r²SCAN, 330 eV in PBEsol, 570 eV in LAK and 330 eV in PBEsol+SOC. The conductance per area, G, is averaged over the electrons' energies at 300 K, with the atoms at rest, and is summed over 1,101 inequivalent k-points in r²SCAN, which the program refined. With G₁ and G₂ the perfect crystals' ballistic conductances, the specific resistance is 1/G − (1/G₁ + 1/G₂)/2, a formula that takes the arriving electrons' directions to be randomised. 1 fΩ m² is 10⁻¹⁵ Ω m². Those sizes and methods are of the cell with 5.21 guests per nm². The clean boundary has the same cutoffs, in its own repeat.", "structure_found_by": "The clean boundary is flat, ordered and at 0 K. 3,887 trials on interatomic potentials, ranked by the learned potential PET-MAD, proposed its forms. r²SCAN relaxed the best in a periodic bicrystal, whose boundaries are about 13 Å apart, and this is the lowest that ended soundly, or the simplest that ties with it. It was then set between two perfect crystals at r²SCAN's lattice, which were held at the offset of that bicrystal's grains, and r²SCAN relaxed the 20 Å between them again, in a slab with about 7 Å or more of each. At 1.3 guests per nm², a learned potential proposed the guest's sites, r²SCAN relaxed 2 of them, and the lowest sound one was taken. Each denser cell starts from that site in a smaller repeat, with no new search, so it needn't be the lowest form at its coverage, and whether it would form wasn't calculated. Every cell was relaxed as a bicrystal with guests at one of its two boundaries, whose grains could part and slide, and then between perfect crystals as the clean one was. The guests are an ordered array, and not a random one. The dilute guest had no moment over 0.1 μB, so no cell has spin.", "tests": "On 15 ordered grain boundaries in 11 conductors, 25 Å of each crystal in the slab changed the resistance by at most 0.5%. Relaxing a region about 10 Å thicker around each of those boundaries changed its resistance by at most 2%. As a second code, SIESTA with TBtrans repeated 200 of our smaller ordered boundaries in PBEsol, on the same structures and by the same formula. Of those, 95 had a guest, and 183 were drawn at random. It gave no result on 2 more. Our DFT code's whole resistance differed from SIESTA's by a median 1.3%, and by at most 20%. In seven null tests, in which the guest was the host's own atom in a shaken supercell, the resistance came within 1.5% of the clean boundary's, and our margin for a real change is twice that. Without the refined run, what the guests add in the main method moved by a median 0.2% of the clean boundary's resistance, and by at most 3%, in 51 cells of 19 cases. A null test at copper's coherent twin was then 3.6% off, so without that run the margin is 7% at a boundary that reflects under a tenth.", "lab_check": "We found no usable measurement of what a known amount of an impurity adds to a boundary's resistance. On elemental metals' clean boundaries this method missed its lab check, as in earlier studies, since real polycrystals resisted up to several times as much.", "the_dilute_site": {"about": "In r²SCAN, PBEsol and RPBE, on r²SCAN's structures, scaled to each method's lattice, at a fixed length and at 0 K. A negative energy favours the boundary over the guest's lowest site in the bulk. In 20 tests, twice the area moved such an energy by about 0.04 eV on average (3 to 6% of the mean size), and by 0.2 eV at most. The lab check above isn't of these energies.", "sort": "in place of Ir", "distance_from_the_boundary's_plane_A": 2.19, "segregation_energy_eV": {"r²SCAN": -0.14, "PBEsol": -0.13, "RPBE": -0.12}}, "by_coverage": [{"guests_per_nm2": 1.3, "guests'_spacing_along_their_rows_and_between_those_A": [9.4, 8.2], "doubts": ["Some of these results are doubtful; see the notes after them."], "results": {"r²SCAN": {"specific_resistance_fOhm_m2": 0.192, "conductance_per_fOhm_m2": 1.389, "perfect_crystal's_ballistic_conductance_per_fOhm_m2": 1.89, "percent_of_channels_reflected": 26.6, "program's_estimate_of_the_k_sum's_error_in_the_conductance_percent": 0.8}, "PBEsol": {"specific_resistance_fOhm_m2": 0.186, "conductance_per_fOhm_m2": 1.411, "perfect_crystal's_ballistic_conductance_per_fOhm_m2": 1.91, "percent_of_channels_reflected": 26.3, "program's_estimate_of_the_k_sum's_error_in_the_conductance_percent": 0.7}, "LAK": {"specific_resistance_fOhm_m2": 0.199, "conductance_per_fOhm_m2": 1.358, "perfect_crystal's_ballistic_conductance_per_fOhm_m2": 1.86, "percent_of_channels_reflected": 27.0, "program's_estimate_of_the_k_sum's_error_in_the_conductance_percent": 0.7}, "PBEsol+SOC": {"specific_resistance_fOhm_m2": 0.225, "conductance_per_fOhm_m2": 1.287, "perfect_crystal's_ballistic_conductance_per_fOhm_m2": 1.81, "percent_of_channels_reflected": 29.0, "program's_estimate_of_the_k_sum's_error_in_the_conductance_percent": 0.9}}, "clean_boundary's_specific_resistance_fOhm_m2": {"r²SCAN": 0.0979, "PBEsol": 0.0965, "LAK": 0.0996, "PBEsol+SOC": 0.138}, "added_resistance_fOhm_m2": {"r²SCAN": 0.0937, "PBEsol": 0.0899, "LAK": 0.0993, "PBEsol+SOC": 0.088}, "added_as_percent_of_the_clean": {"r²SCAN": 96, "PBEsol": 93, "LAK": 100, "PBEsol+SOC": 64}, "agreement": "All 4 methods with a value have it raise the resistance, by 64% to 100%.", "in_r²SCAN": {"guest's_neighbours_within_1.25_times_its_shortest_bonds_A": {"Ir": [2.69, 2.69, 2.69, 2.69, 2.69, 2.69, 2.7, 2.7, 2.7, 2.73, 2.73, 2.73]}, "widening_over_the_clean_boundary_A": 0.0, "grains'_slide_from_the_start_A": 0.0, "largest_change_in_a_distance_under_3.5_A_from_the_start_A": 0.0, "guest's_Bader_charge_e": 1.62}, "notes_on_the_results": {"doubts": ["In r²SCAN and PBEsol and LAK and PBEsol+SOC this cell or the clean one lacks the second, refined self-consistent run, so their difference is less sure."]}}, {"guests_per_nm2": 3.12, "guests'_spacing_along_their_rows_and_between_those_A": [4.7, 6.8], "doubts": ["Some of these results are doubtful; see the notes after them."], "results": {"r²SCAN": {"specific_resistance_fOhm_m2": 0.345, "conductance_per_fOhm_m2": 1.142, "perfect_crystal's_ballistic_conductance_per_fOhm_m2": 1.89, "percent_of_channels_reflected": 39.4, "program's_estimate_of_the_k_sum's_error_in_the_conductance_percent": 0.9}, "PBEsol": {"specific_resistance_fOhm_m2": 0.333, "conductance_per_fOhm_m2": 1.168, "perfect_crystal's_ballistic_conductance_per_fOhm_m2": 1.91, "percent_of_channels_reflected": 38.9, "program's_estimate_of_the_k_sum's_error_in_the_conductance_percent": 0.9}, "LAK": {"specific_resistance_fOhm_m2": 0.361, "conductance_per_fOhm_m2": 1.111, "perfect_crystal's_ballistic_conductance_per_fOhm_m2": 1.86, "percent_of_channels_reflected": 40.1, "program's_estimate_of_the_k_sum's_error_in_the_conductance_percent": 0.9}, "PBEsol+SOC": {"specific_resistance_fOhm_m2": 0.369, "conductance_per_fOhm_m2": 1.087, "perfect_crystal's_ballistic_conductance_per_fOhm_m2": 1.81, "percent_of_channels_reflected": 40.0, "program's_estimate_of_the_k_sum's_error_in_the_conductance_percent": 0.8}}, "clean_boundary's_specific_resistance_fOhm_m2": {"r²SCAN": 0.0979, "PBEsol": 0.0965, "LAK": 0.0996, "PBEsol+SOC": 0.138}, "added_resistance_fOhm_m2": {"r²SCAN": 0.247, "PBEsol": 0.236, "LAK": 0.261, "PBEsol+SOC": 0.231}, "added_as_percent_of_the_clean": {"r²SCAN": 253, "PBEsol": 245, "LAK": 262, "PBEsol+SOC": 168}, "agreement": "All 4 methods with a value have it raise the resistance, by 168% to 262%.", "in_r²SCAN": {"guest's_neighbours_within_1.25_times_its_shortest_bonds_A": {"Ir": [2.69, 2.69, 2.69, 2.7, 2.7, 2.71, 2.71, 2.72, 2.72, 2.72, 2.74, 2.74]}, "widening_over_the_clean_boundary_A": 0.0, "grains'_slide_from_the_start_A": 0.0, "largest_change_in_a_distance_under_3.5_A_from_the_start_A": 0.05, "guest's_Bader_charge_e": 1.61}, "notes_on_the_results": {"doubts": ["In r²SCAN and PBEsol and LAK and PBEsol+SOC this cell or the clean one lacks the second, refined self-consistent run, so their difference is less sure."]}}, {"guests_per_nm2": 5.21, "guests'_spacing_along_their_rows_and_between_those_A": [4.7, 4.1], "doubts": ["Some of these results are doubtful; see the notes after them."], "results": {"r²SCAN": {"specific_resistance_fOhm_m2": 0.369, "conductance_per_fOhm_m2": 1.115, "perfect_crystal's_ballistic_conductance_per_fOhm_m2": 1.9, "percent_of_channels_reflected": 41.2, "program's_estimate_of_the_k_sum's_error_in_the_conductance_percent": 0.7}, "PBEsol": {"specific_resistance_fOhm_m2": 0.36, "conductance_per_fOhm_m2": 1.134, "perfect_crystal's_ballistic_conductance_per_fOhm_m2": 1.92, "percent_of_channels_reflected": 40.8, "program's_estimate_of_the_k_sum's_error_in_the_conductance_percent": 0.7}, "LAK": {"specific_resistance_fOhm_m2": 0.381, "conductance_per_fOhm_m2": 1.087, "perfect_crystal's_ballistic_conductance_per_fOhm_m2": 1.85, "percent_of_channels_reflected": 41.4, "program's_estimate_of_the_k_sum's_error_in_the_conductance_percent": 1.0}, "PBEsol+SOC": {"specific_resistance_fOhm_m2": 0.41, "conductance_per_fOhm_m2": 1.042, "perfect_crystal's_ballistic_conductance_per_fOhm_m2": 1.82, "percent_of_channels_reflected": 42.7, "program's_estimate_of_the_k_sum's_error_in_the_conductance_percent": 0.6}}, "clean_boundary's_specific_resistance_fOhm_m2": {"r²SCAN": 0.0979, "PBEsol": 0.0965, "LAK": 0.0996, "PBEsol+SOC": 0.138}, "added_resistance_fOhm_m2": {"r²SCAN": 0.272, "PBEsol": 0.263, "LAK": 0.281, "PBEsol+SOC": 0.272}, "added_as_percent_of_the_clean": {"r²SCAN": 277, "PBEsol": 273, "LAK": 282, "PBEsol+SOC": 198}, "agreement": "All 4 methods with a value have it raise the resistance, by 198% to 282%.", "in_r²SCAN": {"guest's_neighbours_within_1.25_times_its_shortest_bonds_A": {"Ir": [2.68, 2.68, 2.68, 2.72, 2.72, 2.72, 2.72, 2.72, 2.72, 2.73, 2.73, 2.73]}, "widening_over_the_clean_boundary_A": 0.0, "grains'_slide_from_the_start_A": 0.0, "largest_change_in_a_distance_under_3.5_A_from_the_start_A": 0.04, "guest's_Bader_charge_e": 1.61}, "notes_on_the_results": {"doubts": ["In r²SCAN and PBEsol and LAK and PBEsol+SOC this cell or the clean one lacks the second, refined self-consistent run, so their difference is less sure."]}}], "the_boundary": {"about": "In r²SCAN, for the clean boundary in the periodic bicrystal. A bond joins atoms within 3.28 Å. An atom is disturbed if its neighbours lie, as a root mean square, over a tenth of the shortest bond from their places in either grain. So small an energy is sensitive to the k-points. ", "lattice_constants_A": [3.845, 3.845, 3.845], "energy_J_m2": 0.236, "excess_volume_A3_per_A2": 0.0, "repeat's_area_A2": 6.4, "the_boundary's_plane_is": "a mirror", "disturbed_atoms_per_nm2": 15.6, "net_bonds_missing_per_nm2": 0.0, "shortest_distances_A": {"bicrystal": {"Ir–Ir": 2.71}, "bulk": {"Ir–Ir": 2.72}}}, "structure_at_5.21_guests_per_nm2": {"guest's_place_among_the_atoms_between_counted_from_0": 11, "repeat_in_the_plane_A": [[4.0782, -2.3546, 0.0], [4.0782, 2.3546, 0.0]], "lower_crystal": {"fills_the_heights_below_A": 3.325, "vectors_A": [[1.3594, -2.3546, 0.0], [2.7188, 0.0, 0.0], [1.3594, -0.7849, 2.2199]], "atoms_A": [["Ir", 0.68, 1.178, 6.654]]}, "atoms_between_A": [["Ir", 3.399, -0.391, 4.426], ["Ir", 6.118, -0.391, 4.458], ["Ir", 0.68, -0.391, 4.426], ["Ir", 4.761, -1.174, 6.651], ["Ir", 3.396, 1.18, 6.651], ["Ir", 2.039, -1.179, 6.651], ["Ir", 2.039, 0.397, 8.902], ["Ir", 3.396, -1.962, 8.902], ["Ir", 4.761, 0.392, 8.902], ["Ir", 0.68, -0.391, 11.087], ["Ir", 3.398, -0.391, 11.087], ["Ti", 6.117, -0.391, 11.135], ["Ir", 4.743, -1.184, 13.3], ["Ir", 3.413, 1.17, 13.3], ["Ir", 2.039, -1.159, 13.3], ["Ir", 6.117, -0.391, 15.528], ["Ir", 0.679, -0.391, 15.551], ["Ir", 3.398, -0.391, 15.55], ["Ir", 2.039, 0.399, 17.753], ["Ir", 4.762, 0.392, 17.753], ["Ir", 3.394, -1.963, 17.753], ["Ir", 4.758, -1.175, 19.976], ["Ir", 3.398, 1.179, 19.977], ["Ir", 2.039, -1.175, 19.976], ["Ir", 3.398, -0.391, 22.197], ["Ir", 0.68, -0.391, 22.197], ["Ir", 6.117, -0.391, 22.196]], "upper_crystal": {"fills_the_heights_above_A": 23.311, "vectors_A": [[-1.3594, 2.3546, 0.0], [-2.7188, 0.0, 0.0], [-1.3594, 0.7849, 2.2199]], "atoms_A": [["Ir", 0.68, 1.179, 19.981]]}}, "run_times": ["r²SCAN relaxation between two leads, in our DFT code, 2 runs (15 to 45 atoms): 10 to 167 s each on 16 vCPUs (AMD EPYC).", "r²SCAN relaxation of a bicrystal and its third vector, in our DFT code (144 atoms): 15 s on one H100.", "r²SCAN relaxation of a bicrystal and its third vector, in our DFT code (144 atoms): 71 s on 32 vCPUs (AMD EPYC 9755).", "r²SCAN relaxation between two leads, in our DFT code (180 atoms): 36 s on one H100.", "r²SCAN transmission in our DFT code, in which at least one calculation stopped for want of memory: 1,151 s on 32 vCPUs (AMD EPYC 9755).", "r²SCAN transmission in our DFT code, 2 runs (115 to 276 atoms): 103 to 507 s each on one H100.", "PBEsol transmission in our DFT code, 2 runs (115 to 276 atoms): 87 to 643 s each on one H100.", "LAK transmission in our DFT code, 2 runs (115 to 276 atoms): 108 to 555 s each on one H100.", "PBEsol+SOC transmission in our DFT code, 4 runs (23 to 276 atoms): 32 to 2,821 s each on one H100.", "r²SCAN transmission in our DFT code, 2 runs (23 to 69 atoms): 168 to 1,540 s each on 16 vCPUs (AMD EPYC, Intel Xeon 6975P-C).", "PBEsol transmission in our DFT code, 2 runs (23 to 69 atoms): 119 to 1,109 s each on 16 vCPUs (AMD EPYC, Intel Xeon).", "LAK transmission in our DFT code, 2 runs (23 to 69 atoms): 182 to 1,175 s each on 16 vCPUs (AMD EPYC, Intel Xeon 6975P-C).", "r²SCAN relaxation of a bicrystal and its third vector, in our DFT code, 4 runs (36 to 60 atoms): 13 to 365 s each on 16 vCPUs (Intel Xeon, Intel Xeon 6975P-C).", "r²SCAN relaxation between two leads, in our DFT code (75 atoms): 306 s on 32 vCPUs (AMD EPYC 9755)."]}